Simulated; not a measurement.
{"formula": "TlMgIn2Br5", "space_group": "Cmc2_1", "property": "electric field gradients and quadrupole couplings", "method": {"name": "r²SCAN+rVV10", "program": "dft", "known_error": "In our tests on 74 crystals, 83 quadrupole couplings of various elements lay typically 10% from the measured ones, and within 25% four times in five, though small ones can be far off."}, "notes": ["The gradients are for atoms at rest. Vzz is the tensor's principal value of largest size. A coupling is the size of eQVzz/h, for the isotope's tabulated quadrupole moment Q (Stone, IAEA, INDC(NDS)-0833, 2021). A site's number counts its element's sites in the structure's order.", "Spin–orbit coupling is left out, which can move the gradients at and beside Tl and In. In our tests it moved some heavy elements' by next to nothing, and Bi's in Bi₂Se₃ by over half.", "We haven't compared a gradient at Tl with measurement, so the known error doesn't cover it.", "The remaining notes are on the crystal's structure and ground state.", "Without spin–orbit coupling, the gap in r²SCAN+rVV10 of a halide of Tl or Pb is typically about 10% too narrow.", "With spin–orbit coupling a gap in r²SCAN+rVV10 is usually too narrow, so it needn't be nearer the real one than the gap without."], "caution": "Some of these results are doubtful; see the notes after them.", "structure": {"cell": {"a": 3.931, "b": 19.591, "c": 15.526}, "sites": [["Tl", "4a", 0, 0.0827, 0], ["Mg", "4a", 0, 0.2208, 0.4401], ["In", "4a", 0, 0.3819, 0.1641], ["In", "4a", 0, 0.4682, 0.8509], ["Br", "4a", 0, -0.0234, 0.7079], ["Br", "4a", 0, 0.0979, 0.5119], ["Br", "4a", 0, 0.2414, 0.0529], ["Br", "4a", 0, 0.3185, 0.8306], ["Br", "4a", 0, 0.3432, 0.3742]], "relaxed_in": "r²SCAN+rVV10", "starting_structure": "a calculated one from the Alexandria database"}, "values": {"sites": {"Tl": {"Vzz_1e21_V_per_m2": -10.2, "asymmetry": 0.22}, "Mg": {"Vzz_1e21_V_per_m2": -0.55, "asymmetry": 0.31, "isotope": "25Mg", "quadrupole_coupling_size_MHz": 2.66, "highest_NQR_line_MHz": 0.784}, "In1": {"Vzz_1e21_V_per_m2": -4.32, "asymmetry": 0.19, "isotope": "115In", "quadrupole_coupling_size_MHz": 80.6, "highest_NQR_line_MHz": 13.4}, "In2": {"Vzz_1e21_V_per_m2": -5.7, "asymmetry": 0.32, "isotope": "115In", "quadrupole_coupling_size_MHz": 106, "highest_NQR_line_MHz": 17.6}, "Br1": {"Vzz_1e21_V_per_m2": -8.08, "asymmetry": 0.63, "Vzz_axis": "at 88° to its shortest bond (to In)", "isotope": "79Br", "quadrupole_coupling_size_MHz": 60.3, "highest_NQR_line_MHz": 32.1}, "Br2": {"Vzz_1e21_V_per_m2": -5.32, "asymmetry": 0.83, "Vzz_axis": "along a", "isotope": "79Br", "quadrupole_coupling_size_MHz": 39.7, "highest_NQR_line_MHz": 22.0}, "Br3": {"Vzz_1e21_V_per_m2": 1.55, "asymmetry": 0.96, "Vzz_axis": "along a", "isotope": "79Br", "quadrupole_coupling_size_MHz": 11.5, "highest_NQR_line_MHz": 6.6}, "Br4": {"Vzz_1e21_V_per_m2": -6.97, "asymmetry": 0.51, "Vzz_axis": "at 61° to its shortest bond (to Mg)", "isotope": "79Br", "quadrupole_coupling_size_MHz": 52.0, "highest_NQR_line_MHz": 27.1}, "Br5": {"Vzz_1e21_V_per_m2": -8.22, "asymmetry": 0.53, "Vzz_axis": "along a", "isotope": "79Br", "quadrupole_coupling_size_MHz": 61.4, "highest_NQR_line_MHz": 32.1}}}, "ground_state": {"method": "r²SCAN+rVV10", "program": "dft", "energy_above_hull_meV_per_atom": 82, "magnetic_order": "none"}, "notes_on_the_results": {"notes": ["By Löwdin's projections, Br1's p orbital along the axis of Vzz holds 1.85 electrons, and the two across it 1.75 each on average; Br4's p orbital along the axis of Vzz holds 1.90 electrons, and the two across it 1.84 each on average; Br5's p orbital along the axis of Vzz holds 1.86 electrons, and the two across it 1.81 each on average. These counts move charge from anions to cations, so they compare only between sites with like neighbours, and to about 0.03 electron. In our tests an imbalance of under 0.2 electron followed the gradient poorly.", "Where the asymmetry is near 1, Vzz's sign and axis say little.", "The remaining notes are on the crystal's structure and ground state.", "The crystal's relaxation moved far from the starting structure."]}, "run_times": {"this_property": ["r²SCAN+rVV10 single point with electric field gradients (18 atoms, 80 k-points): 27 s on 16 vCPUs (Intel Xeon).", "r²SCAN+rVV10 single point (18 atoms, 80 k-points): 26 s on 16 vCPUs (Intel Xeon).", "Together these used 14 vCPU-minutes."]}}